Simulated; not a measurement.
{"formula": "Ba8Rh2O", "space_group": "C2/m", "property": "one free layer's structure and bands, and the energy to peel it off the crystal", "method": {"name": "r²SCAN+rVV10", "program": "dft", "known_error": "Layers with moments or a Hubbard U are all but untested against measurement, and in our tests of r²SCAN+rVV10 on others its exfoliation energies lay within the wide scatter of measurements for three crystals and 35% under the one measurement for a fourth, and of gapless layers only graphene has been compared, whose work function it put 0.3 eV too low."}, "notes": ["The layer's values leave out spin–orbit coupling.", "r²SCAN can give a metal moments that the real one lacks, so the layer's may be false, and so may the bands that it has with them.", "The layer was relaxed with about 14 Å of vacuum between its images, keeping its symmetry, and wasn't tested for distortions or unstable vibrations. Its cell is converged to about 0.3% by its stress, with any steps made between relaxations in fixed cells.", "The space group and the ground state are the bulk crystal's, as are the sizes of the errors in the later notes, though their warnings about the method hold for the layer too."], "caution": "Some of these results are doubtful; see the notes after them.", "values": {"exfoliation_energy_meV_per_Å2": 35.8, "exfoliation_energy_meV_per_atom": 212, "exfoliation_energy_from_a_better_stacking_meV_per_Å2": 36.4, "layer_band_gap_eV": 0.0, "layer_states_at_fermi_level_per_eV_per_atom": 0.55, "layer_work_function_eV": 2.55, "layer_magnetic_order": "ferromagnetic", "layer_net_moment_μB_per_formula_unit": 0.55, "layer_thickness_between_outermost_nuclei_Å": 3.38, "layer_strain_when_freed_percent": {"least": -1.2, "greatest": 1.8}, "layer_spacing_in_the_crystal_Å": 7.34, "shortest_contact_between_layers_Å": 4.62}, "structure": {"free_layer": {"layer_group_in_its_standard_setting": "c2/m11", "cell": {"a": 8.548, "b": 8.548, "gamma": 116.51}, "columns": ["element", "x", "y", "height_Å"], "atoms": [["Ba", 0.3338, 0.6662, -1.688], ["Ba", 0.8401, 0.1599, -1.602], ["Ba", 0.3001, 0.1403, -1.554], ["Ba", 0.8597, 0.6999, -1.554], ["Ba", 0.1403, 0.3001, 1.554], ["Ba", 0.6999, 0.8597, 1.554], ["Ba", 0.1599, 0.8401, 1.602], ["Ba", 0.6662, 0.3338, 1.688], ["Rh", 0.0, 0.5, 0.0], ["Rh", 0.5, 0.0, 0.0], ["O", 0.0, 0.0, 0.0]], "relaxed_in": "r²SCAN+rVV10"}, "bulk_crystal": {"cell": {"a": 14.713, "b": 8.833, "c": 7.702, "beta": 107.72}, "sites": [["Ba", "4i", 0.1301, 0, 0.7818], ["Ba", "4i", 0.3679, 0, 0.2437], ["Ba", "8j", 0.1118, 0.2245, 0.2101], ["Rh", "4e", 0.25, 0.25, 0], ["O", "2a", 0, 0, 0]], "relaxed_in": "r²SCAN+rVV10", "starting_structure": "a calculated one from the Alexandria database"}}, "ground_state": {"method": "r²SCAN+rVV10", "program": "dft", "energy_above_hull_meV_per_atom": 48, "magnetic_order": "none", "kind_of_order_is_decided_in_this_method": false}, "notes_on_the_results": {"notes": ["Those differ slightly, which adds to the error of any difference between the runs, and can by itself fail a check.", "By an estimate from runs of rigid layers, the crystal would gain 0.6 meV/Å² by sliding its layers to another stacking.", "Unlike the crystal, the free layer has moments, from a start with parallel spins, which alone was tried.", "The shortest contact between the crystal's layers is Ba–Ba, which may be partly a chemical bond, unlike those in the van der Waals crystals of our tests.", "The remaining notes are on the crystal's structure and ground state.", "The crystal's relaxation began in space group C2 with 11 atoms in the primitive cell, and ended within 0.03 Å of the higher symmetry of space group C2/m.", "Another structure of this formula, one from Alexandria in space group C2/m too but with its atoms arranged differently, lies 6 meV per atom below the crystal.", "A rougher run with a net moment of 1 μB held in the primitive cell lay 5.5 meV per atom lower, so a state with moments probably lies lower."]}, "run_times": {"this_property": ["r²SCAN+rVV10 single point, 8 runs (11 atoms, 441 k-points): 39 s to 2.2 min each on 16 vCPUs, summing to 10 min.", "r²SCAN+rVV10 single point, 4 runs (11 atoms, 49 k-points, cell with vacuum): from 44 s to 12 min (spin-polarised) on 16 vCPUs (Intel Xeon), summing to 26 min.", "r²SCAN+rVV10 relaxation in a fixed cell, with its SCF unconverged (11 atoms, 49 k-points, spin-polarised, cell with vacuum): 8.7 min on 16 vCPUs (Intel Xeon).", "r²SCAN+rVV10 relaxation in a fixed cell (11 atoms, 49 k-points, spin-polarised, cell with vacuum, 5 steps): 18 min on 32 vCPUs (Intel Xeon).", "r²SCAN+rVV10 relaxation in a fixed cell, 4 runs (11 atoms, 49 k-points, spin-polarised, cell with vacuum): from 5.3 min (3 steps) to 7.9 min (4 steps) on 16 vCPUs, summing to 26 min.", "r²SCAN+rVV10 single point with band energies (11 atoms, 49 k-points, bands at 77 k-points, spin-polarised, cell with vacuum): 5.0 min on 16 vCPUs (Intel Xeon).", "Together these used 30 vCPU-hours."]}}